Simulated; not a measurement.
{"formula": "LaMnIrSi2", "space_group": "I-4m2", "property": "magnetic ground state among collinear orders", "method": {"name": "r²SCAN", "program": "dft", "known_error": "On metals of V to Ni other than oxides and halides in our tests, it told rightly whether a magnet has a net moment or is an antiferromagnet in 82 of 96, made strong magnets' net moments 14% too large on average, and gave moments to 13 of 22 that have no magnetic order. Its competing phases and elements may have used any of our builds. Put on one zero, their energies agreed within 0.13 meV per atom in nine of ten, but about one magnetic run in fifty ended in another state."}, "notes": ["The moments are spins alone, and a site's is that within a sphere whose radius is about 0.4 of its atom's shortest bond.", "The values with spin–orbit coupling rest on a further run, with no atom moved and the spins started along c. All the others leave it out.", "Plain r²SCAN's moments in the antiferromagnetic metals that we tested were about right where the measured ones are large, but 1 to 2 μB too high where those are about 2 μB or less. Plain r²SCAN also gives moments, small or large, to many metals that have no magnetic order."], "caution": "Some of these results are doubtful; see the notes after them.", "structure": {"cell": {"a": 4.09, "c": 10.578}, "sites": [["La", "2a", 0, 0, 0], ["Mn", "2c", 0, 0.5, 0.25], ["Ir", "2d", 0, 0.5, 0.75], ["Si", "4e", 0, 0, 0.3779]], "relaxed_in": "r²SCAN", "starting_structure": "a calculated one from the Open Quantum Materials Database"}, "values": {"magnetic_order": "antiferromagnetic", "kind_of_order_is_decided_in_this_method": true, "net_moment_μB_per_formula_unit": 0.0, "site_moments_μB": {"Mn": [3.31, -3.31], "Si": [0.06, -0.06, 0.0]}, "with_spin_orbit": {"sizes_of_spin_moments_μB": {"Mn": 3.3}}, "without_it_on_the_same_k_points": {"sizes_of_spin_moments_μB": {"Mn": 3.31}}, "list_of_orders": [{"order": "the ground state's order (spins opposed in half of the Mn–Mn pairs at 4.12 Å and half at 5.99 Å)", "energy_meV_per_magnetic_atom": -73}, {"order": "spins opposed in none of the Mn–Mn pairs at 4.12 Å and all at 5.99 Å", "energy_meV_per_magnetic_atom": -2.7}, {"order": "parallel spins", "energy_meV_per_magnetic_atom": 0}, {"order": "spins opposed in all of the Mn–Mn pairs at 4.12 Å and half at 5.99 Å", "energy_meV_per_magnetic_atom": 75}]}, "ground_state": {"method": "r²SCAN", "program": "dft", "energy_above_hull_meV_per_atom": 0}, "notes_on_the_results": {"notes": ["By their coarse meshes of k-points, the list's energies can be several meV off.", "Spins are opposed in half of the Mn–Mn pairs at 4.09 Å and in all at 5.78 Å. The spins form alternating (101) layers, 3.8 Å apart.", "This is the lowest state found from four collinear starts. The list's distances and energies, per Mn, are from rougher runs with fewer k-points, on the structure relaxed from parallel spins. With the two compared states relaxed and with the full k-points, this state lies 83 meV per Mn below parallel spins."]}}